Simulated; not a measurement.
{"formula": "CuAu7Ga2Sb2", "space_group": "I4/mmm", "property": "Mössbauer parameters", "of": {"nucleus": "121Sb"}, "method": {"name": "r²SCAN", "program": "dft", "known_error": "In our tests its isomer shifts missed 16 measured ones by 0.5 mm/s on average, and its quadrupole couplings missed 83 measured ones of various elements, three of them Sb's, by 10% in the median."}, "notes": ["The parameters are for atoms at rest. Velocities are for the γ ray of 37.13 keV. The coupling is eQVzz, for the ground level's tabulated quadrupole moment Q of −543 mb (Stone, IAEA, INDC(NDS)-0833, 2021).", "The isomer shift is against InSb, from the density at the nucleus by a straight line that is fitted to the measured shifts of 16 sites. In our tests that line put InSb itself at +0.47 mm/s, and not at zero. How well it ranks similar crystals hasn't been tested.", "Spin–orbit coupling is left out, which can move the gradients at and beside Au and Sb. In our tests it moved some heavy elements' by next to nothing, and Bi's in Bi₂Se₃ by over half."], "caution": "Some of these results are doubtful; see the notes after them.", "values": {"sites": {"Sb": {"isomer_shift_mm_per_s": -2.46, "quadrupole_coupling_mm_per_s": 2.29, "Vzz_1e21_V_per_m2": -5.22, "asymmetry": 0.02, "Vzz_axis": "along c (towards a neighbouring Au)"}}}, "structure": {"cell": {"a": 3.976, "c": 31.379}, "sites": [["Cu", "2a", 0, 0, 0], ["Au", "2b", 0, 0, 0.5], ["Au", "4e", 0, 0, 0.2998], ["Au", "8g", 0, 0.5, 0.0667], ["Ga", "4e", 0, 0, 0.3788], ["Sb", "4e", 0, 0, 0.2116]], "relaxed_in": "r²SCAN", "starting_structure": "a calculated one from the Alexandria database"}, "ground_state": {"method": "r²SCAN", "program": "dft", "energy_above_hull_meV_per_atom": 75, "magnetic_order": "none"}, "notes_on_the_results": {"notes": ["At Sb, a coarser mesh of k-points changes the quadrupole coupling by 0.41 mm/s.", "By Löwdin's projections, Sb's valence shell holds 1.85 s and 3.29 p electrons, of which the p orbital along the axis of Vzz holds 1.10 electrons, and the two across it 1.10 each on average. These counts move charge from anions to cations, so they compare only between sites with like neighbours, and to about 0.03 electron. In our tests an imbalance of under 0.2 electron followed the gradient poorly. In a few test crystals an s electron was worth about −19 mm/s of shift, and a p electron +1.", "The remaining notes are on the crystal's structure and ground state.", "The crystal's relaxation began in space group C2/m with 12 atoms in the primitive cell, and ended within 0.03 Å of the higher symmetry of space group I4/mmm."]}, "run_times": {"this_property": ["r²SCAN single point with electric field gradients, 2 runs (12 atoms): 35 s (405 k-points) and 40 s (864 k-points) on 16 vCPUs (Intel Xeon).", "r²SCAN single point (12 atoms, 405 k-points): 35 s on 16 vCPUs (Intel Xeon).", "Together these used 29 vCPU-minutes."]}}